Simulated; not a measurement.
{"formula": "MnRuRhZn", "space_group": "F-43m", "property": "Mössbauer parameters", "of": {"nucleus": "99Ru"}, "method": {"name": "r²SCAN", "program": "dft", "known_error": "In our tests its isomer shifts missed 11 measured ones by 0.06 mm/s on average, of a range of 1.9."}, "notes": ["The parameters are for atoms at rest. Velocities are for the γ ray of 89.4 keV. The coupling is eQVzz, for the excited level's tabulated quadrupole moment Q of +231 mb (Stone, IAEA, INDC(NDS)-0833, 2021).", "The hyperfine field rests on the calculated magnetic order, leaves out its orbital and dipolar parts, which can be as large, and isn't given as a value. In our tests on two oxides, with parallel spins, it was 0.9 and 2.9 times the measured one.", "The isomer shift is against Ru metal, from the density at the nucleus by a straight line that is fitted to the measured shifts of 11 sites. Four of those are complex ions, which we calculated in salts of our own choice. We haven't compared this nucleus's calculated couplings with measured ones.", "The gradients are those of the magnetic state, whose order, uneven filling of the orbitals or slight distortion can give a site a gradient or an asymmetry that the structure's symmetry forbids.", "The remaining notes are on the crystal's structure and ground state.", "r²SCAN can give a metal moments that are too large, or that the real one lacks, and can choose the wrong order."], "structure": {"cell": {"a": 5.964}, "sites": [["Mn", "4a", 0, 0, 0], ["Ru", "4c", 0.25, 0.25, 0.25], ["Rh", "4d", 0.75, 0.75, 0.75], ["Zn", "4b", 0.5, 0.5, 0.5]], "relaxed_in": "r²SCAN", "starting_structure": "a calculated one from the Alexandria database"}, "values": {"sites": {"Ru": {"isomer_shift_mm_per_s": -0.35, "quadrupole_coupling_mm_per_s": -0.09, "Vzz_1e21_V_per_m2": -1.19, "asymmetry": 0, "Vzz_axis": "along ⟨111⟩ (along its bonds to Mn and Zn)", "contact_hyperfine_field_T": null}}}, "ground_state": {"method": "r²SCAN", "program": "dft", "energy_above_hull_meV_per_atom": 63, "magnetic_order": "antiferromagnetic"}, "notes_on_the_results": {"notes": ["At Ru the calculation gives a contact hyperfine field of size 3.9 T.", "By Löwdin's projections, Ru's d orbitals hold 7.63 electrons, and dxy + dx²−y² − (dxz + dyz)/2 − dz² is −0.02, with z along the axis of Vzz. These counts move charge from anions to cations, so they compare only between sites with like neighbours, and to about 0.03 electron. A positive imbalance makes Vzz more positive, but uneven p orbitals, which aren't counted, often outweigh it.", "The structure's symmetry would allow no gradient at Ru, but the magnetic order, or a distortion too slight to be shown, breaks that symmetry."]}, "run_times": {"this_property": ["r²SCAN single point with electric field gradients, 2 runs (8 atoms, spin-polarised): 28 s (2,048 k-points) and 50 s (4,000 k-points) on 16 vCPUs (AMD EPYC).", "r²SCAN single point (8 atoms, 864 k-points, spin-polarised): 56 s on 4 vCPUs (AMD EPYC).", "Together these used 25 vCPU-minutes."]}}